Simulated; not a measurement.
{"formula": "CaAl2SiO6", "space_group": "C2/c", "property": "band gap", "method": {"name": "HSE06, without phonons or spin–orbit coupling, but for the values that name the coupling", "program": "dft"}, "notes": ["Coordinates of k are in the reciprocal axes of the conventional cell."], "caution": "The crystal's structure or ground state is in some doubt; see the notes after the results.", "values": {"band_gap_eV": 6.14, "gap_type": "indirect", "valence_top_at": "zone-boundary point k = (0, 1, 0)", "conduction_bottom_at": "Γ", "least_direct_gap_eV": 6.45, "least_direct_gap_at": "Γ", "band_gap_with_spin_orbit_eV": 6.14}, "structure": {"cell": {"a": 10.605, "b": 10.249, "c": 5.801, "beta": 120.87}, "sites": [["Ca", "4e", 0, 0.2139, 0.25], ["Al", "8f", 0.2342, 0.0698, 0.7743], ["Si", "4e", 0, 0.7119, 0.25], ["O", "8f", 0.0859, 0.3675, 0.0312], ["O", "8f", 0.1131, 0.2003, 0.7092], ["O", "8f", 0.1963, 0.0509, 0.4423]], "relaxed_in": "r²SCAN", "starting_structure": "a calculated one from the Alexandria database"}, "ground_state": {"method": "r²SCAN", "program": "dft", "energy_above_hull_meV_per_atom": 74, "band_gap_eV": 5.03, "magnetic_order": "none"}, "notes_on_the_results": {"notes": ["Spin–orbit coupling doesn't change the gap in r²SCAN on this structure, and so is taken not to change HSE06's.", "The remaining notes are on the crystal's structure and ground state.", "Another structure of this formula, one from the Materials Project in space group C2, lies 54 meV per atom below the crystal."], "on_the_method": {"known_error": "In our tests on 19 crystals other than halides to which it gave over 6 eV, HSE06 missed the measured gap, mostly an edge of absorption, by 0.65 eV on average, and was usually too narrow."}}, "run_times": {"this_property": ["HSE06 single point with band energies (20 atoms, 18 k-points, bands at 4 k-points): 16 s on 16 vCPUs (Intel Xeon).", "r²SCAN+SOC single point with band energies (20 atoms, 36 k-points, with a search for the band edges over many further k-points): 19 s on 16 vCPUs (Intel Xeon).", "Together these used 9.3 vCPU-minutes.", "Of these, the runs added for a study of the band edges with spin–orbit coupling (methods run: r²SCAN+SOC) used 5.1 vCPU-minutes.", "A calculation may also rest on runs that weren't added for it."]}}